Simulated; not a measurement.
{"formula": "SrPt4Sn", "space_group": "F-43m", "property": "relaxed structure and formation energy", "method": {"name": "r²SCAN", "program": "our DFT code", "known_error": "On alloys and other crystals with few anions or none in our tests, it missed measured formation enthalpies by 0.05 eV per atom and volumes by 1.5% on average. Its competing phases and elements may have used any of our builds. Put on one zero, their energies agreed within 0.13 meV per atom in nine of ten, but about one magnetic run in fifty ended in another state."}, "notes": ["A learned potential took the relaxation's first steps, and DFT finished it. No distortion of lower symmetry was looked for, except any that an order of spins or orbitals brings, so the crystal may be unstable against one.", "The values with spin–orbit coupling rest on a further run, with no atom moved. All the others leave it out. In our tests on six compounds, our DFT code and VASP differed by 0.01 eV per atom on average in the coupling's effect on the formation energy.", "The hull is built from a list of measured and predicted phases of these elements, in the same method. Most of those were relaxed by a learned potential and then loosely by DFT, which in a few left the potential's cell as it was.", "In our tests the cohesive energies of 22 transition metals missed by 0.4 eV per atom on average, and a compound carries its elements' errors in proportion.", "The states at the Fermi level are averaged over about 0.1 eV.", "The formation energy is relative to fcc Sr (ferromagnetic in r²SCAN, unlike the real metal; the moments lower that metal by about 8 meV per Sr atom), fcc Pt and grey Sn.", "Our list of phases has no other structure of this formula, so none was compared.", "r²SCAN puts grey tin, the reference for Sn, about 0.1 eV per atom too far below white tin, the metal (against the real difference in Mehl et al., arXiv:2010.07168). So a metal's formation energy can be about 0.1 eV too high for each Sn atom, as our fit to measured intermetallics also finds, with a wide scatter. That changes its energy above the hull only where elemental Sn is a competing phase."], "structure": {"cell": {"a": 7.7}, "sites": [["Sr", "4a", 0, 0, 0], ["Pt", "16e", 0.6245, 0.6245, 0.6245], ["Sn", "4c", 0.25, 0.25, 0.25]], "relaxed_in": "r²SCAN", "before_relaxation": {"source": "a calculated one from the Alexandria database", "space_group": "F-43m", "cell": {"a": 7.762}, "sites": [["Sr", "4a", 0, 0, 0], ["Pt", "16e", 0.6244, 0.6244, 0.6244], ["Sn", "4c", 0.25, 0.25, 0.25]]}}, "values": {"formation_energy_eV_per_atom": -0.592, "energy_above_hull_meV_per_atom": 132, "cohesive_energy_eV_per_atom": 5.22, "band_gap_eV": 0.0, "states_at_fermi_level_per_eV_per_atom": 0.55, "unenhanced_sommerfeld_coefficient_mJ_per_K2_per_mol_of_atoms": 1.3, "density_g_per_cm3": 14.36, "volume_Å3_per_atom": 19.02, "magnetic_order": "none", "formation_energy_with_spin_orbit_eV_per_atom": -0.555, "band_gap_with_spin_orbit_eV": 0.0, "states_at_fermi_level_with_spin_orbit_per_eV_per_atom": 0.55, "dimensions_of_bonding": 3, "is_polar": false, "nearest_neighbours_Å": {"Pt–Pt": 2.71, "Pt–Sn": 3.19, "Sr–Pt": 3.19}, "neighbours": {"Sr": "12 Pt at 3.19 Å and 4 Sn at 3.33 Å", "Pt": "6 Pt (3 at 2.71 and 3 at 2.73 Å), 3 Sn at 3.19 Å and 3 Sr at 3.19 Å [icosahedron]", "Sn": "12 Pt at 3.19 Å and 4 Sr at 3.33 Å"}, "lowest_mixture_of_other_formulas": [{"formula": "SrPt3", "space_group": "R-3m", "share_of_atoms": 0.667, "formation_energy_eV_per_atom": -0.782, "structure_is_from": "OQMD"}, {"formula": "PtSn", "space_group": "P6_3/mmc", "share_of_atoms": 0.333, "formation_energy_eV_per_atom": -0.607, "structure_is_from": "the Materials Project"}], "energy_above_that_mixture_meV_per_atom": 132}, "notes_on_the_results": {"notes": ["No lower state came from starting with parallel spins."]}, "run_times": {"relaxation_and_ground_state": ["The learned potential PET-MAD, first guess at the structure, which DFT may not use (6 atoms): 10 s on 4 vCPUs (AMD EPYC).", "Our DFT code, r²SCAN single point, 5 runs (6 atoms): from 6 s (5×5×5 k-mesh, spin-polarised) to 11 s (9×9×9 k-mesh) on 4 vCPUs (AMD EPYC), summing to 42 s.", "Our DFT code, r²SCAN relaxation (6 atoms, 7×7×7 k-mesh, 4 steps): 10 s on 4 vCPUs (AMD EPYC).", "Our DFT code, r²SCAN single point with band energies (6 atoms, 7×7×7 k-mesh, bands at 72 k-points): 14 s on 4 vCPUs (AMD EPYC).", "Our DFT code, r²SCAN single point with density of states (6 atoms, 6×6×6 k-mesh, 12×12×12 k-mesh for the density of states): 10 s on 4 vCPUs (AMD EPYC).", "Our DFT code, r²SCAN+SOC single point with density of states (6 atoms, 6×6×6 k-mesh, 12×12×12 k-mesh for the density of states): 12 s on 16 vCPUs (AMD EPYC).", "Together these used 8.9 vCPU-minutes."]}}